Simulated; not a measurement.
{"formula": "Ni4Zn", "space_group": "R-3m", "property": "magnetic ground state among collinear orders", "method": {"name": "r²SCAN", "program": "dft", "known_error": "On metals of V to Ni other than oxides and halides in our tests, it told rightly whether a magnet has a net moment or is an antiferromagnet in 82 of 96, made strong magnets' net moments 14% too large on average, and gave moments to 13 of 22 that have no magnetic order. Its competing phases and elements may have used any of our builds. Put on one zero, their energies agreed within 0.13 meV per atom in nine of ten, but about one magnetic run in fifty ended in another state."}, "notes": ["The moments are spins alone, and a site's is that within a sphere whose radius is about 0.4 of its atom's shortest bond.", "A label such as Ni1 counts that element's sites, in the structure's order.", "Another structure of this formula, one from Alexandria in space group I4/m, lies 56 meV per atom below the crystal.", "Plain r²SCAN's moments in the antiferromagnetic metals that we tested were about right where the measured ones are large, but 1 to 2 μB too high where those are about 2 μB or less. Plain r²SCAN also gives moments, small or large, to many metals that have no magnetic order."], "caution": "Some of these results are doubtful; see the notes after them.", "structure": {"cell": {"a": 2.506, "c": 30.263}, "sites": [["Ni", "6c", 0, 0, 0.1993], ["Ni", "6c", 0, 0, 0.4018], ["Zn", "3a", 0, 0, 0]], "relaxed_in": "r²SCAN", "starting_structure": "a calculated one from the Alexandria database"}, "values": {"magnetic_order": "antiferromagnetic", "kind_of_order_is_decided_in_this_method": false, "net_moment_μB_per_formula_unit": 0.0, "site_moments_μB": {"Ni1": [0.82, -0.82], "Ni2": [0.58, -0.58]}, "list_of_orders": [{"order": "the ground state's order (spins opposed in none of the Ni1–Ni1 pairs at 2.45 Å and all of the Ni2–Ni2 pairs at 4.40 Å)", "energy_meV_per_magnetic_atom": -3.4}, {"order": "parallel spins", "energy_meV_per_magnetic_atom": 0}, {"order": "spins opposed in all of the Ni1–Ni1 pairs at 2.45 Å and all of the Ni2–Ni2 pairs at 4.40 Å", "energy_meV_per_magnetic_atom": 27}]}, "ground_state": {"method": "r²SCAN", "program": "dft", "energy_above_hull_meV_per_atom": 75}, "notes_on_the_results": {"notes": ["By their coarse meshes of k-points, the list's energies can be several meV off.", "The magnetic order is undecided, since the lowest states are too close to rank with confidence. One of them has a net moment of 2.5 μB per formula unit, and the values are for another. Spins are parallel out to 4.34 Å, and opposed in all of the Ni2–Ni2 pairs at 4.39 Å and in none of the Ni1–Ni2 pairs at 4.90 Å.", "This is the lowest state found from 19 collinear starts. The list's distances and energies, per Ni, are from rougher runs with fewer k-points, on the structure relaxed from parallel spins. With the two compared states relaxed and with the full k-points, this state lies 2.5 meV per Ni below parallel spins. The list leaves out further states, from +30 up."]}}